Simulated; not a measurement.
{"formula": "BaAu2GaGe", "space_group": "I-4m2", "property": "plasma frequency and Fermi velocity", "method": {"name": "r²SCAN", "program": "The DFT code and BoltzTraP2 26.3.1", "known_error": "In our tests on 28 metals, its plasma frequencies missed the measured ones by 13% in the median and were mostly too high, most of all in the magnets Fe and FeSn, at 1.7 and 2.6 times the measured."}, "notes": ["BoltzTraP2 interpolated the bands from 161 irreducible k-points. The sums over the Fermi surface are at 300 K, without spin–orbit coupling. The plasma frequency is Drude's, unscreened. All electrons are taken to have one mean free path λ, which isn't calculated. Correlations that make electrons heavier are left out."], "values": {"plasma_frequency_eV": 5.13, "rms_fermi_velocity_1e5_m_per_s": 7.35, "resistivity_times_mean_free_path_1e-16_ohm_m2": 14.7, "lowest_plasma_frequency_eV": 3.23, "highest_plasma_frequency_eV": 5.85, "resistivity_times_mean_free_path_along_best_axis_1e-16_ohm_m2": 11.5, "resistivity_times_mean_free_path_along_worst_axis_1e-16_ohm_m2": 34.0}, "structure": {"cell": {"a": 4.625, "c": 10.854}, "sites": [["Ba", "2a", 0, 0, 0], ["Au", "4e", 0, 0, 0.3653], ["Ga", "2c", 0, 0.5, 0.25], ["Ge", "2d", 0, 0.5, 0.75]], "relaxed_in": "r²SCAN", "starting_structure": "a calculated one from the Alexandria database"}, "ground_state": {"method": "r²SCAN", "program": "dft", "energy_above_hull_meV_per_atom": 38, "magnetic_order": "none"}, "notes_on_the_results": {"notes": ["The plasma frequency is 5.85 eV in the ab plane and 3.23 along c, with a root mean square of 5.13. On their own k-mesh, these sums have 0.43 states per eV and atom at the Fermi level.", "The resistivity times λ is 11.5 × 10⁻¹⁶ Ω m² in the ab plane and 34.0 along c, with a harmonic mean of 14.7."]}, "run_times": {"this_property": ["r²SCAN single point with band energies, 3 runs (5 atoms, 400 k-points): from 26 s (bands at 66 k-points) to 57 s (bands at 320 k-points) on 4 vCPUs (Intel Xeon), summing to 2.1 min.", "BoltzTraP2, band interpolation and Boltzmann transport, 2 runs (5 atoms, 3 bands): 6 s (161 irreducible k-points) and 7 s (66 irreducible k-points) on 4 vCPUs (AMD EPYC).", "Together these used 9.1 vCPU-minutes."]}}